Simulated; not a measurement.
{"material": "Nb₅Si₃ on AlSb(110)", "family": "metallic compounds on III–V and II–VI semiconductors", "design": {"semiconductor": "AlSb", "face": "(110)", "contact": "Nb5Si3"}, "name": "Nb₅Si₃ on AlSb(110)", "semiconductor": "AlSb", "semiconductor_face": "(110)", "contact": "Nb5Si3", "contact_structure": "relaxed from COD 1528784", "contact_space_group": "I4/mcm", "spin": "none, so any magnetic order is left out", "terminating_element": null, "segregated_element": null, "method": "Periodic cells of alternating semiconductor and contact, each with two interfaces and its own orientation of the contact, which takes the strain. The learned potential PET-MAD chose each cell's endings and arrangement. Our DFT code then relaxed all but the semiconductor's middle in r²SCAN (PAW, 480 eV). A barrier joins r²SCAN's Fermi level to the bulk's HSE06 band edges through the electrostatic potential in that middle, with spin–orbit coupling in the valence edge. It and the interface energy are means of the cell's two interfaces. The interface energy is against the bulk semiconductor and the strained contact, whose strain energy is the learned potential's, at the chemical potentials given, which are in the middle of any range that is left free, and against the pure element for any added atoms. That with no reservoir has each cell at the potentials that favour it least, of those that the two crystals allow. A relaxation has settled once its forces are under 0.12 eV/Å and the next step promises under 0.03 eV, or once they are under 0.35 eV/Å and two steps have gained under 0.03 eV.", "check_against_measurements": {"summary": "This method failed its comparison with measurements on such contacts. Against 47 published barriers of cleanly laid contacts on III–V crystals, nearly all pure metals and two on an antimony-covered face, it was 0.30 eV off (root mean square), and 0.19 eV too low on average. The difference between two contacts on one crystal was 0.22 eV off, which is worse than the 0.17 eV of predicting none, though the difference between two semiconductors under one metal did beat that. These compounds, the ordered alloys and interface energies are unchecked. So these values are this method's, and aren't known to be a real contact's.", "properties": {}}, "notes": ["every interface is clean and at 0 K; the search lets the outer 3 to 4 Å of each crystal mix, which for a reactive metal can take up most or all of the contact, as that may be only 11 Å thick", "the search is short and can miss the lowest arrangement, and the barriers have no image lowering or band bending", "the k-mesh is shifted to leave out the zone's centre, so states at a band's very edge aren't sampled; a negative barrier means that the Fermi level lies in the band, and its size is rough", "VASP supplied the band edges' small steps from the k-mesh to the true extrema, and the spin–orbit shift"], "electron_barrier_eV": 0.78, "hole_barrier_eV": 0.79, "hse06_band_gap_eV": 1.57, "interface_energy_J_per_m2": 1.31, "interface_energy_with_no_reservoir_J_per_m2": 1.64, "values_are": "means over the cells", "cells_without_a_result": 0, "barrier_standard_error_eV": 0.1, "barrier_standard_error_is": "from the 0.14 eV by which such a contact's cells usually scatter", "chemical_potentials_against_the_elements_eV": {"Al": -0.27, "Sb": -0.27, "Nb": -0.59, "Si": -0.98}, "cells": [{"contact_face": "(110)", "contact_strains_percent": [4.0, -6.2], "area_angstrom2": 54.0, "formula": "Al24Nb32Sb24Si17", "electron_barrier_eV": 0.88, "hole_barrier_eV": 0.69, "interface_energy_J_per_m2": 1.26, "k_mesh": [4, 4, 1], "largest_force_eV_per_angstrom": 0.049, "relaxation_settled": true, "thickest_mixed_layer_angstrom": 1.3, "contact_atoms": 49, "contact_atoms_over_3.6_angstrom_from_the_semiconductors": 31, "structure_from_the_learned_potential": {"lattice_angstrom": [[4.37, 6.18, 0.0], [-4.37, 6.18, 0.0], [-0.143, -0.361, 40.356]], "species": ["Nb", "Nb", "Si", "Nb", "Nb", "Nb", "Nb", "Si", "Si", "Al", "Nb", "Al", "Nb", "Sb", "Sb", "Sb", "Sb", "Al", "Al", "Al", "Al", "Sb", "Sb", "Al", "Al", "Sb", "Sb", "Al", "Al", "Sb", "Sb", "Al", "Al", "Sb", "Sb", "Al", "Al", "Sb", "Sb", "Al", "Al", "Sb", "Sb", "Al", "Al", "Sb", "Sb", "Sb", "Al", "Al", "Sb", "Al", "Sb", "Sb", "Al", "Sb", "Sb", "Al", "Al", "Nb", "Nb", "Nb", "Nb", "Si", "Si", "Nb", "Nb", "Si", "Si", "Si", "Nb", "Nb", "Nb", "Nb", "Si", "Nb", "Nb", "Nb", "Nb", "Si", "Si", "Nb", "Nb", "Si", "Nb", "Nb", "Nb", "Nb", "Si", "Si", "Si", "Nb", "Nb", "Nb", "Nb", "Si", "Si"], "cartesian_positions_angstrom": [[0.111, 6.574, -15.962], [0.113, 3.037, -15.925], [0.163, 11.001, -15.479], [1.61, 9.095, -14.485], [-2.794, 6.748, -14.462], [3.062, 6.62, -14.381], [-1.314, 9.215, -14.37], [1.215, 4.8, -14.282], [-1.113, 4.801, -14.164], [0.121, 7.031, -13.271], [0.081, 2.757, -13.058], [0.269, 11.003, -12.869], [2.07, 4.701, -11.914], [-2.028, 7.818, -11.796], [2.264, 7.593, -11.758], [0.018, 10.915, -9.978], [-0.006, 4.674, -9.968], [-2.194, 3.14, -9.761], [2.217, 3.138, -9.572], [4.347, 6.175, -7.687], [0.032, 6.12, -7.686], [2.174, 7.715, -7.637], [-2.161, 7.641, -7.561], [-2.185, 9.27, -5.463], [-2.185, 3.09, -5.463], [0.0, 10.816, -5.463], [0.0, 4.635, -5.463], [0.0, 0.0, -3.278], [0.0, 6.18, -3.278], [-2.185, 7.725, -3.278], [2.185, 7.725, -3.278], [-2.185, 9.27, -1.092], [-2.185, 3.09, -1.092], [0.0, 10.816, -1.092], [0.0, 4.635, -1.092], [0.0, 0.0, 1.092], [0.0, 6.18, 1.092], [-2.185, 7.725, 1.092], [2.185, 7.725, 1.092], [2.185, 3.09, 3.278], [-2.185, 3.09, 3.278], [0.0, 10.816, 3.278], [0.0, 4.635, 3.278], [0.0, 0.0, 5.463], [0.0, 6.18, 5.463], [-2.185, 7.725, 5.463], [2.185, 7.725, 5.463], [-0.0, 10.718, 7.526], [2.151, 3.078, 7.663], [-2.157, 3.076, 7.663], [-0.003, 4.671, 7.709], [-0.0, 12.335, 9.585], [-2.235, 7.719, 9.869], [2.233, 7.715, 9.868], [-0.003, 6.241, 9.898], [-0.001, 10.681, 11.65], [-0.002, 4.933, 12.282], [1.358, 2.42, 12.31], [-1.378, 2.417, 12.311], [-0.0, 8.898, 13.672], [-0.005, 0.139, 13.712], [-2.186, 4.498, 14.113], [2.179, 4.496, 14.113], [-2.127, 7.477, 14.354], [2.122, 7.47, 14.358], [-0.004, 6.225, 15.081], [-0.004, 2.632, 15.127], [-0.003, 10.653, 15.457], [1.166, 4.449, 16.552], [-1.175, 4.448, 16.552], [1.453, 8.771, 16.615], [-1.462, 8.774, 16.616], [-2.918, 6.319, 16.64], [2.913, 6.318, 16.642], [-0.003, 10.625, 17.806], [-0.003, 6.234, 18.163], [-0.003, 2.656, 18.159], [-2.182, 4.449, 18.947], [2.175, 4.448, 18.948], [-2.184, 7.548, 18.956], [2.178, 7.543, 18.956], [0.0, 0.072, 19.744], [-0.001, 8.83, 19.752], [-0.005, 4.451, 20.122], [1.45, 2.585, 21.296], [-1.458, 2.579, 21.291], [1.448, 6.317, 21.3], [-1.45, 6.327, 21.299], [1.16, 10.637, 21.312], [-1.156, 10.634, 21.31], [-0.001, 4.442, 22.47], [0.005, 0.063, 22.878], [0.006, 8.842, 22.863], [2.181, 4.446, 23.68], [-2.176, 4.445, 23.676], [2.183, 7.508, 23.629], [-2.188, 7.583, 23.637]]}, "structure_relaxed_in_r2scan": {"lattice_angstrom": [[4.37, 6.18, 0.0], [-4.37, 6.18, 0.0], [-0.127, -0.364, 40.353]], "species": ["Nb", "Nb", "Si", "Nb", "Nb", "Nb", "Nb", "Si", "Si", "Al", "Nb", "Al", "Nb", "Sb", "Sb", "Sb", "Sb", "Al", "Al", "Al", "Al", "Sb", "Sb", "Al", "Al", "Sb", "Sb", "Al", "Al", "Sb", "Sb", "Al", "Al", "Sb", "Sb", "Al", "Al", "Sb", "Sb", "Al", "Al", "Sb", "Sb", "Al", "Al", "Sb", "Sb", "Sb", "Al", "Al", "Sb", "Al", "Sb", "Sb", "Al", "Sb", "Sb", "Al", "Al", "Nb", "Nb", "Nb", "Nb", "Si", "Si", "Nb", "Nb", "Si", "Si", "Si", "Nb", "Nb", "Nb", "Nb", "Si", "Nb", "Nb", "Nb", "Nb", "Si", "Si", "Nb", "Nb", "Si", "Nb", "Nb", "Nb", "Nb", "Si", "Si", "Si", "Nb", "Nb", "Nb", "Nb", "Si", "Si"], "cartesian_positions_angstrom": [[0.098, 6.597, -15.947], [0.1, 3.058, -15.902], [0.151, 11.007, -15.432], [1.592, 9.094, -14.475], [-2.824, 6.776, -14.451], [3.042, 6.624, -14.384], [-1.337, 9.245, -14.311], [1.17, 4.836, -14.284], [-1.147, 4.844, -14.128], [0.09, 7.059, -13.251], [0.06, 2.758, -13.082], [0.278, 11.055, -12.823], [2.074, 4.641, -11.951], [-2.068, 7.833, -11.791], [2.288, 7.544, -11.759], [0.025, 10.893, -9.957], [-0.018, 4.672, -9.963], [-2.187, 3.114, -9.763], [2.211, 3.148, -9.547], [4.357, 6.175, -7.686], [0.041, 6.111, -7.701], [2.179, 7.712, -7.626], [-2.152, 7.64, -7.554], [-2.185, 9.27, -5.463], [-2.185, 3.09, -5.463], [0.0, 10.816, -5.463], [0.0, 4.635, -5.463], [0.0, 0.0, -3.278], [0.0, 6.18, -3.278], [-2.185, 7.725, -3.278], [2.185, 7.725, -3.278], [-2.185, 9.27, -1.092], [-2.185, 3.09, -1.092], [0.0, 10.816, -1.092], [0.0, 4.635, -1.092], [0.0, 0.0, 1.092], [0.0, 6.18, 1.092], [-2.185, 7.725, 1.092], [2.185, 7.725, 1.092], [2.185, 3.09, 3.278], [-2.185, 3.09, 3.278], [0.0, 10.816, 3.278], [0.0, 4.635, 3.278], [0.0, 0.0, 5.463], [0.0, 6.18, 5.463], [-2.185, 7.725, 5.463], [2.185, 7.725, 5.463], [-0.0, 10.732, 7.527], [2.166, 3.074, 7.654], [-2.166, 3.074, 7.654], [0.0, 4.646, 7.689], [-0.0, 12.322, 9.607], [-2.214, 7.693, 9.833], [2.215, 7.696, 9.834], [0.002, 6.183, 9.906], [-0.005, 10.722, 11.702], [0.002, 4.85, 12.314], [1.363, 2.355, 12.267], [-1.368, 2.357, 12.272], [0.004, 8.895, 13.707], [-0.001, 0.214, 13.755], [-2.206, 4.503, 14.113], [2.207, 4.499, 14.115], [-2.127, 7.529, 14.352], [2.125, 7.516, 14.35], [-0.002, 6.225, 15.056], [-0.004, 2.653, 15.123], [0.002, 10.68, 15.491], [1.176, 4.467, 16.544], [-1.182, 4.47, 16.544], [1.455, 8.775, 16.623], [-1.453, 8.78, 16.622], [-2.911, 6.367, 16.649], [2.908, 6.356, 16.653], [0.001, 10.658, 17.809], [-0.001, 6.266, 18.152], [0.001, 2.679, 18.16], [-2.172, 4.478, 18.956], [2.174, 4.472, 18.955], [-2.183, 7.564, 18.974], [2.18, 7.57, 18.974], [-0.004, 0.1, 19.758], [-0.003, 8.852, 19.759], [0.001, 4.477, 20.136], [1.45, 2.591, 21.308], [-1.454, 2.604, 21.311], [1.45, 6.345, 21.307], [-1.451, 6.346, 21.317], [1.158, 10.658, 21.32], [-1.16, 10.654, 21.319], [0.005, 4.465, 22.485], [-0.004, 0.077, 22.889], [0.001, 8.856, 22.866], [2.192, 4.463, 23.686], [-2.184, 4.46, 23.685], [2.18, 7.532, 23.642], [-2.183, 7.599, 23.668]]}}, {"contact_face": "(001)", "contact_strains_percent": [-0.5, -6.2], "area_angstrom2": 81.0, "formula": "Al39Nb48Sb36Si26", "electron_barrier_eV": 0.68, "hole_barrier_eV": 0.89, "interface_energy_J_per_m2": 1.35, "k_mesh": [4, 2, 1], "largest_force_eV_per_angstrom": 0.038, "relaxation_settled": true, "thickest_mixed_layer_angstrom": 0.0, "contact_atoms": 74, "contact_atoms_over_3.6_angstrom_from_the_semiconductors": 52, "structure_from_the_learned_potential": {"lattice_angstrom": [[0.0, 6.18, 0.0], [-13.11, 0.0, 0.0], [6.339, 2.903, 40.749]], "species": ["Nb", "Si", "Si", "Si", "Nb", "Si", "Nb", "Si", "Si", "Si", "Si", "Nb", "Nb", "Nb", "Nb", "Nb", "Nb", "Nb", "Nb", "Nb", "Si", "Si", "Al", "Sb", "Al", "Al", "Sb", "Al", "Sb", "Al", "Sb", "Sb", "Al", "Sb", "Al", "Sb", "Al", "Sb", "Al", "Sb", "Al", "Al", "Al", "Al", "Sb", "Sb", "Sb", "Al", "Al", "Al", "Sb", "Sb", "Sb", "Al", "Al", "Al", "Sb", "Sb", "Sb", "Al", "Al", "Al", "Sb", "Sb", "Sb", "Al", "Al", "Al", "Sb", "Sb", "Sb", "Al", "Al", "Al", "Sb", "Sb", "Sb", "Sb", "Al", "Sb", "Al", "Sb", "Al", "Al", "Sb", "Al", "Sb", "Al", "Sb", "Sb", "Sb", "Al", "Al", "Al", "Sb", "Al", "Al", "Nb", "Nb", "Nb", "Nb", "Nb", "Nb", "Nb", "Nb", "Si", "Si", "Si", "Si", "Nb", "Nb", "Nb", "Nb", "Nb", "Nb", "Nb", "Nb", "Nb", "Nb", "Nb", "Nb", "Si", "Si", "Si", "Si", "Si", "Si", "Si", "Si", "Nb", "Nb", "Nb", "Nb", "Nb", "Nb", "Nb", "Nb", "Si", "Si", "Si", "Si", "Nb", "Nb", "Nb", "Nb", "Nb", "Nb", "Nb", "Nb"], "cartesian_positions_angstrom": [[-6.393, 1.946, -16.215], [-0.681, 5.804, -16.183], [-12.09, 4.251, -16.186], [-10.51, 1.149, -16.178], [-9.651, 5.028, -16.171], [-2.277, 2.729, -16.152], [-12.945, 1.933, -16.155], [-8.812, 2.718, -16.144], [-3.97, 1.16, -16.113], [-5.541, 4.26, -16.113], [-7.254, 5.823, -16.112], [-3.126, 5.032, -16.087], [-10.791, 2.983, -14.405], [-1.952, 0.884, -14.374], [-0.908, 3.967, -14.378], [-11.796, 6.072, -14.352], [-5.373, 6.149, -14.311], [-4.255, 2.96, -14.313], [-7.458, 3.947, -14.314], [-8.603, 0.932, -14.291], [-9.696, 4.936, -13.409], [-12.904, 1.989, -13.306], [-3.096, 5.131, -13.102], [-6.447, 1.929, -12.442], [-0.511, 5.743, -12.315], [-5.387, 4.417, -12.216], [-2.369, 2.58, -12.178], [-7.694, 5.697, -12.116], [-10.51, 1.324, -12.029], [-10.916, 3.12, -9.96], [-13.073, 4.765, -9.85], [-8.658, 4.612, -9.844], [-6.55, 2.956, -9.789], [-4.424, 4.604, -9.698], [-2.146, 3.259, -9.607], [-10.902, 1.617, -7.704], [-8.794, 6.147, -7.65], [-2.168, 1.496, -7.636], [-13.042, 0.037, -7.616], [-6.614, 1.482, -7.607], [-4.415, 0.042, -7.597], [-10.925, 3.09, -5.463], [-6.555, 3.09, -5.463], [-2.185, 3.09, -5.463], [-13.11, 4.635, -5.463], [-8.74, 4.635, -5.463], [-4.37, 4.635, -5.463], [-8.74, 0.0, -3.278], [-4.37, 0.0, -3.278], [-13.11, 0.0, -3.278], [-10.925, 1.545, -3.278], [-6.555, 1.545, -3.278], [-2.185, 1.545, -3.278], [-6.555, 3.09, -1.092], [-2.185, 3.09, -1.092], [-10.925, 3.09, -1.092], [-8.74, 4.635, -1.092], [-4.37, 4.635, -1.092], [0.0, 4.635, -1.092], [-4.37, 0.0, 1.092], [-13.11, 0.0, 1.092], [-8.74, 0.0, 1.092], [-6.555, 1.545, 1.092], [-2.185, 1.545, 1.092], [-10.925, 1.545, 1.092], [-2.185, 3.09, 3.278], [-10.925, 3.09, 3.278], [-6.555, 3.09, 3.278], [-4.37, 4.635, 3.278], [0.0, 4.635, 3.278], [-8.74, 4.635, 3.278], [-13.11, 0.0, 5.463], [-8.74, 0.0, 5.463], [-4.37, 0.0, 5.463], [-2.185, 1.545, 5.463], [-10.925, 1.545, 5.463], [-6.555, 1.545, 5.463], [-8.76, 4.546, 7.578], [-6.495, 3.153, 7.582], [-13.109, 4.613, 7.654], [-10.963, 3.053, 7.663], [-4.338, 4.686, 7.677], [-2.188, 3.076, 7.666], [-8.865, 0.09, 9.557], [-6.68, 1.617, 9.754], [-13.043, 6.126, 9.844], [-2.133, 1.505, 9.868], [-4.374, 6.133, 9.94], [-10.963, 1.656, 9.933], [-4.37, 4.238, 11.992], [-8.79, 5.442, 12.075], [-0.785, 2.387, 12.136], [-7.374, 2.825, 12.156], [-5.786, 0.625, 12.298], [-0.017, 5.024, 12.314], [-10.06, 1.836, 12.645], [-3.253, 1.646, 12.771], [-2.233, 3.925, 14.149], [-10.953, 5.762, 14.176], [-5.485, 2.745, 14.208], [-12.119, 2.794, 14.212], [-7.705, 0.815, 14.223], [-1.1, 0.751, 14.256], [-8.822, 3.789, 14.258], [-4.351, 5.84, 14.352], [-6.617, 4.849, 15.393], [-9.917, 1.707, 15.429], [-3.296, 1.809, 15.455], [-0.054, 4.844, 15.509], [-10.962, 3.801, 16.641], [-12.068, 0.727, 16.659], [-8.783, 5.864, 16.664], [-1.139, 2.786, 16.668], [-4.433, 3.827, 16.673], [-2.245, 5.888, 16.677], [-7.695, 2.784, 16.678], [-5.518, 0.732, 16.684], [-0.051, 4.844, 18.465], [-6.61, 4.843, 18.48], [-3.328, 1.756, 18.49], [-9.884, 1.745, 18.472], [-12.304, 2.541, 18.487], [-5.756, 2.541, 18.495], [-2.476, 4.061, 18.49], [-9.036, 4.053, 18.49], [-10.74, 5.622, 18.481], [-4.184, 5.633, 18.499], [-0.9, 0.971, 18.494], [-7.462, 0.966, 18.492], [-2.236, 5.869, 20.307], [-8.802, 5.867, 20.304], [-12.068, 0.728, 20.308], [-5.521, 0.729, 20.309], [-1.131, 2.783, 20.308], [-7.698, 2.779, 20.308], [-10.975, 3.819, 20.312], [-4.418, 3.82, 20.307], [-3.324, 1.753, 21.537], [-9.887, 1.757, 21.54], [-0.045, 4.848, 21.553], [-6.614, 4.845, 21.544], [-1.135, 0.737, 22.786], [-7.708, 0.721, 22.775], [-2.232, 3.817, 22.775], [-8.804, 3.819, 22.788], [-4.415, 5.865, 22.772], [-10.971, 5.882, 22.796], [-5.516, 2.783, 22.765], [-12.065, 2.782, 22.798]]}, "structure_relaxed_in_r2scan": {"lattice_angstrom": [[0.0, 6.18, 0.0], [-13.11, 0.0, 0.0], [6.315, 2.889, 40.769]], "species": ["Nb", "Si", "Si", "Si", "Nb", "Si", "Nb", "Si", "Si", "Si", "Si", "Nb", "Nb", "Nb", "Nb", "Nb", "Nb", "Nb", "Nb", "Nb", "Si", "Si", "Al", "Sb", "Al", "Al", "Sb", "Al", "Sb", "Al", "Sb", "Sb", "Al", "Sb", "Al", "Sb", "Al", "Sb", "Al", "Sb", "Al", "Al", "Al", "Al", "Sb", "Sb", "Sb", "Al", "Al", "Al", "Sb", "Sb", "Sb", "Al", "Al", "Al", "Sb", "Sb", "Sb", "Al", "Al", "Al", "Sb", "Sb", "Sb", "Al", "Al", "Al", "Sb", "Sb", "Sb", "Al", "Al", "Al", "Sb", "Sb", "Sb", "Sb", "Al", "Sb", "Al", "Sb", "Al", "Al", "Sb", "Al", "Sb", "Al", "Sb", "Sb", "Sb", "Al", "Al", "Al", "Sb", "Al", "Al", "Nb", "Nb", "Nb", "Nb", "Nb", "Nb", "Nb", "Nb", "Si", "Si", "Si", "Si", "Nb", "Nb", "Nb", "Nb", "Nb", "Nb", "Nb", "Nb", "Nb", "Nb", "Nb", "Nb", "Si", "Si", "Si", "Si", "Si", "Si", "Si", "Si", "Nb", "Nb", "Nb", "Nb", "Nb", "Nb", "Nb", "Nb", "Si", "Si", "Si", "Si", "Nb", "Nb", "Nb", "Nb", "Nb", "Nb", "Nb", "Nb"], "cartesian_positions_angstrom": [[-6.379, 1.975, -16.326], [-0.679, 5.822, -16.193], [-12.077, 4.274, -16.177], [-10.504, 1.158, -16.202], [-9.628, 5.048, -16.215], [-2.246, 2.753, -16.179], [-12.925, 1.95, -16.176], [-8.785, 2.733, -16.148], [-3.963, 1.187, -16.138], [-5.532, 4.277, -16.134], [-7.247, 5.863, -16.119], [-3.123, 5.05, -16.121], [-10.79, 2.998, -14.418], [-1.917, 0.905, -14.4], [-0.953, 3.975, -14.364], [-11.765, 6.13, -14.354], [-5.342, 6.173, -14.347], [-4.247, 3.002, -14.327], [-7.439, 3.965, -14.307], [-8.569, 0.968, -14.253], [-9.677, 4.952, -13.412], [-12.91, 2.01, -13.265], [-3.08, 5.18, -13.087], [-6.41, 1.949, -12.473], [-0.45, 5.739, -12.33], [-5.388, 4.516, -12.245], [-2.456, 2.527, -12.207], [-7.704, 5.663, -12.1], [-10.474, 1.388, -12.063], [-10.922, 3.132, -9.964], [-13.103, 4.744, -9.862], [-8.659, 4.605, -9.815], [-6.55, 2.931, -9.814], [-4.435, 4.602, -9.714], [-2.171, 3.224, -9.648], [-10.915, 1.612, -7.704], [-8.786, 6.154, -7.642], [-2.18, 1.498, -7.635], [-13.057, 0.027, -7.633], [-6.607, 1.488, -7.6], [-4.42, 0.023, -7.608], [-10.925, 3.09, -5.463], [-6.555, 3.09, -5.463], [-2.185, 3.09, -5.463], [-13.11, 4.635, -5.463], [-8.74, 4.635, -5.463], [-4.37, 4.635, -5.463], [-8.74, 0.0, -3.278], [-4.37, 0.0, -3.278], [-13.11, 0.0, -3.278], [-10.925, 1.545, -3.278], [-6.555, 1.545, -3.278], [-2.185, 1.545, -3.278], [-6.555, 3.09, -1.092], [-2.185, 3.09, -1.092], [-10.925, 3.09, -1.092], [-8.74, 4.635, -1.092], [-4.37, 4.635, -1.092], [0.0, 4.635, -1.092], [-4.37, 0.0, 1.092], [-13.11, 0.0, 1.092], [-8.74, 0.0, 1.092], [-6.555, 1.545, 1.092], [-2.185, 1.545, 1.092], [-10.925, 1.545, 1.092], [-2.185, 3.09, 3.278], [-10.925, 3.09, 3.278], [-6.555, 3.09, 3.278], [-4.37, 4.635, 3.278], [0.0, 4.635, 3.278], [-8.74, 4.635, 3.278], [-13.11, 0.0, 5.463], [-8.74, 0.0, 5.463], [-4.37, 0.0, 5.463], [-2.185, 1.545, 5.463], [-10.925, 1.545, 5.463], [-6.555, 1.545, 5.463], [-8.746, 4.558, 7.577], [-6.478, 3.163, 7.586], [-13.088, 4.611, 7.638], [-10.942, 3.048, 7.662], [-4.325, 4.709, 7.702], [-2.175, 3.087, 7.67], [-8.851, 0.098, 9.558], [-6.662, 1.615, 9.76], [-13.007, 6.09, 9.852], [-2.086, 1.485, 9.849], [-4.35, 6.132, 10.007], [-10.948, 1.665, 9.931], [-4.308, 4.205, 12.008], [-8.824, 5.469, 12.089], [-0.815, 2.367, 12.127], [-7.371, 2.822, 12.182], [-5.838, 0.594, 12.346], [-0.006, 5.01, 12.347], [-10.064, 1.85, 12.651], [-3.296, 1.651, 12.795], [-2.234, 3.942, 14.125], [-10.96, 5.768, 14.159], [-5.484, 2.791, 14.222], [-12.129, 2.791, 14.203], [-7.729, 0.8, 14.25], [-1.146, 0.741, 14.244], [-8.849, 3.791, 14.253], [-4.333, 5.857, 14.359], [-6.625, 4.859, 15.396], [-9.929, 1.701, 15.412], [-3.314, 1.841, 15.446], [-0.062, 4.843, 15.508], [-10.97, 3.804, 16.619], [-12.074, 0.736, 16.638], [-8.786, 5.877, 16.666], [-1.159, 2.792, 16.664], [-4.451, 3.834, 16.678], [-2.26, 5.9, 16.651], [-7.704, 2.784, 16.661], [-5.515, 0.731, 16.683], [-0.058, 4.851, 18.42], [-6.62, 4.849, 18.456], [-3.338, 1.77, 18.483], [-9.894, 1.752, 18.467], [-12.306, 2.55, 18.478], [-5.761, 2.548, 18.496], [-2.48, 4.074, 18.488], [-9.039, 4.057, 18.484], [-10.754, 5.63, 18.472], [-4.199, 5.643, 18.505], [-0.914, 0.978, 18.487], [-7.474, 0.97, 18.493], [-2.244, 5.884, 20.315], [-8.806, 5.87, 20.315], [-12.077, 0.738, 20.313], [-5.528, 0.74, 20.323], [-1.144, 2.792, 20.316], [-7.713, 2.782, 20.319], [-10.989, 3.826, 20.312], [-4.433, 3.833, 20.322], [-3.34, 1.758, 21.54], [-9.894, 1.763, 21.536], [-0.053, 4.857, 21.545], [-6.624, 4.85, 21.541], [-1.153, 0.752, 22.769], [-7.714, 0.732, 22.761], [-2.247, 3.831, 22.749], [-8.813, 3.825, 22.771], [-4.43, 5.869, 22.77], [-10.98, 5.883, 22.772], [-5.536, 2.782, 22.748], [-12.073, 2.78, 22.771]]}}], "notes_on_the_results": {"notes": ["the search could add or remove atoms at the chemical potentials given, as if from a reservoir, and the interface energy includes what that gained; had the two crystals been their only source, with pure elements left over, the same cells would give 1.64 J/m², or less if those elements reacted in turn"]}, "run_times": ["structure search with the learned potential PET-MAD, 3 runs (97 to 157 atoms): 470 to 940 s each on 16 vCPUs (AMD EPYC, Intel Xeon).", "r²SCAN relaxation in our DFT code, 2 runs (97 to 149 atoms): 213 to 459 s each on 16 vCPUs (Intel Xeon).", "r²SCAN single point in our DFT code (97 atoms): 331 s on 16 vCPUs (AMD EPYC).", "r²SCAN single point in our DFT code (149 atoms): 116 s on 16 vCPUs (AMD EPYC)."]}